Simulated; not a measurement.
{"formula": "Te", "space_group": "P3_121", "property": "lattice thermal conductivity", "of": {"temperature_K": 600}, "method": {"name": "the phonons' Boltzmann equation with three-phonon, four-phonon and isotope scattering, and wave-like tunnelling between branches, on forces from r²SCAN+rVV10", "program": "The DFT code, phono3py 4.13 and FourPhonon 1.3, with our own scripts for the force constants", "known_error": "In our test of r²SCAN+rVV10 near 300 K on 14 crystals of layers or chains, and none of molecules, it was typically a factor of 1.4 from the measured value, and mostly too high."}, "notes": ["The conductivity is a mean over directions, for the perfect lattice as it is at 0 K, whether or not that survives to this temperature.", "The force constants were fitted to the forces in 128 randomly displaced supercells.", "Across weak bonds the value is the least sure: in three layered crystals, other random supercells moved it by 11 to 24%, and the ratio of the best direction to the worst by up to 37%.", "The strongest bonds set the cubic forces' share, which says little of a loosely held atom.", "The carriers' medians are weighted by the heat that each mode carries, and that of the free path needn't be the product of the other two. These medians follow whichever modes still carry the heat, so more scattering can raise them.", "The carriers' speed along a direction is only its part that way, and the figures that name no direction are of the mean.", "Branches are counted from the lowest at each wavevector.", "The phonons' mesh has 5,415 wavevectors, and a listed mode's share of the heat is that of all its equivalent wavevectors together. The modes nearest Γ also stand for the longer waves that the mesh misses, so their shares, and those of the lowest frequencies, depend on the mesh.", "Tunnelling between branches is in the conductivity, and is left out of the shares of the heat and of the medians. Tunnelling isn't calculated again for any figure in grains, with one isotope or without four-phonon scattering.", "The grains' walls are taken to scatter every phonon.", "Wavevectors q are in the reciprocal axes of the conventional cell.", "The values leave out spin–orbit coupling.", "The remaining notes are on the crystal's structure and ground state.", "The ground state's two gaps alone don't show whether spin–orbit coupling has inverted the bands.", "With spin–orbit coupling a gap in r²SCAN+rVV10 is usually too narrow, unless the bands are inverted, so it needn't be nearer the real one than the gap without."], "caution": "Some of these results are doubtful; see the notes after them.", "values": {"conductivity_W_per_m_K": 0.79, "conductivity_by_axis_W_per_m_K": {"a": 0.57, "b": 0.57, "c": 1.2}, "isotopically_pure_conductivity_W_per_m_K": 0.79, "conductivity_in_100_nm_grains_W_per_m_K": 0.66, "lattice_thermal_diffusivity_mm2_per_s": 0.65, "isochoric_heat_capacity_MJ_per_m3_K": 1.2, "heat_carriers": {"median_free_path_nm": 11, "median_speed_km_per_s": 1.6, "median_lifetime_ps": 6.3, "percent_of_heat_capacity_that_carries_half_the_heat": 1.8}, "heat_carriers_along_the_best_direction": {"median_speed_km_per_s": 1.4, "median_lifetime_ps": 8.0, "percent_of_heat_capacity_that_carries_half_the_heat": 0.94}, "heat_carriers_along_the_worst_direction": {"median_speed_km_per_s": 1.0, "median_lifetime_ps": 5.3, "percent_of_heat_capacity_that_carries_half_the_heat": 1.4}, "frequency_below_which_heat_is_carried_cm-1": {"50%": 28, "90%": 53}, "percent_of_heat_by_frequency_cm-1": {"0 to 10": 7, "10 to 20": 25, "20 to 30": 25, "30 to 40": 20, "40 to 50": 12, "50 to 60": 3, "60 to 70": 0, "70 to 80": 2, "80 to 90": 3, "over 90": 4}, "percent_of_heat_by_branch": {"1": 34, "2": 31, "3": 26, "4": 2, "5": 3, "6": 2, "7 to 9": 3}, "modes_that_carry_the_most_heat": [{"branch": 3, "at": "q = (0, 0, 1/15)", "equivalent_wavevectors": 2, "frequency_cm-1": 11, "speed_km_per_s": 3.0, "lifetime_ps": 150, "percent_of_heat": 4.6}, {"branch": 2, "at": "q = (1/19, 0, 0)", "equivalent_wavevectors": 6, "frequency_cm-1": 8, "speed_km_per_s": 2.4, "lifetime_ps": 45, "percent_of_heat": 3.0}, {"branch": 3, "at": "q = (0, 1/19, 1/15)", "equivalent_wavevectors": 6, "frequency_cm-1": 17, "speed_km_per_s": 3.0, "lifetime_ps": 23, "percent_of_heat": 1.9}, {"branch": 3, "at": "q = (1/19, 0, 0)", "equivalent_wavevectors": 6, "frequency_cm-1": 12, "speed_km_per_s": 3.1, "lifetime_ps": 12, "percent_of_heat": 1.4}, {"branch": 3, "at": "q = (1/19, 0, 1/15)", "equivalent_wavevectors": 6, "frequency_cm-1": 20, "speed_km_per_s": 3.3, "lifetime_ps": 12, "percent_of_heat": 1.3}, {"branch": 3, "at": "q = (1/19, 1/19, 1/15)", "equivalent_wavevectors": 12, "frequency_cm-1": 26, "speed_km_per_s": 3.1, "lifetime_ps": 8.2, "percent_of_heat": 1.2}, {"branch": 1, "at": "q = (1/19, 0, 0)", "equivalent_wavevectors": 6, "frequency_cm-1": 7, "speed_km_per_s": 1.9, "lifetime_ps": 20, "percent_of_heat": 0.9}, {"branch": 1, "at": "q = (1/19, 0, 1/15)", "equivalent_wavevectors": 6, "frequency_cm-1": 7, "speed_km_per_s": 1.4, "lifetime_ps": 47, "percent_of_heat": 0.9}], "heat_capacity_weighted_anharmonic_linewidth_percent_of_frequency": 5.2, "that_linewidth_without_four_phonon_scattering_percent": 3.4, "cubic_forces_at_classical_thermal_displacements_percent_of_harmonic": 30, "four_phonon_percent_of_heat_carrying_phonons_scattering": 13, "tunnelling_percent_of_conductivity": 7}, "structure": {"cell": {"a": 4.466, "c": 5.949}, "sites": [["Te", "3a", 0.2649, 0, "1/3"]], "relaxed_in": "r²SCAN+rVV10", "starting_structure": "a measured one from the Crystallography Open Database"}, "measured": ["The measured thermal conductivity of the lattice is 3.38 W/(m K), along c, at room temperature, on a high-purity bulk sample (quoted by Huang et al., 2020).", "The measured thermal conductivity of the lattice is 1.97 W/(m K), in the basal plane, at room temperature, on a high-purity bulk sample (quoted by Huang et al., 2020).", "Defects scatter too, so a real sample's value tends to lie below a perfect crystal's."], "ground_state": {"method": "r²SCAN+rVV10", "program": "dft", "energy_above_hull_meV_per_atom": 0, "magnetic_order": "none"}, "notes_on_the_results": {"notes": ["The conductivity would be 19% higher without four-phonon scattering, and unchanged in the relaxation-time approximation.", "Our own correction for the longest sound waves, which phono3py's mesh samples poorly, gives 7% of the conductivity.", "At 600 K its phonons are strongly damped. Heat then also shifts their frequencies, which is left out, and can change the value by a third or more.", "A separate calculation of its harmonic spectrum, by frozen waves, found no imaginary mode at its own wavevectors.", "The remaining notes are on the crystal's structure and ground state.", "Learned potentials relaxed some other structures of this formula and put them higher, and DFT didn't calculate them, so one may still be lower.", "In r²SCAN+rVV10, a gap as narrow as this crystal's is often half the real one, or less."]}, "run_times": {"this_property": ["Drawing of randomly displaced supercells: 1 s on 4 vCPUs (AMD EPYC).", "r²SCAN+rVV10 single point, 132 runs: from 14 s (18 atoms, 3×3×3 k-mesh) to 81 s (27 atoms, 3×3×3 k-mesh) on 16 vCPUs, summing to 69 min.", "phono3py and FourPhonon, phonon Boltzmann transport with three-phonon scattering and randomly sampled four-phonon processes, after a fit of force constants to given forces (3 atoms, 5,415 three-phonon q-points): 3.5 min on 16 vCPUs (Intel Xeon).", "Together these used 19 vCPU-hours."]}}